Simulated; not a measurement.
{"formula": "NaB15", "space_group": "Imma", "property": "relaxed structure and ground state", "method": {"name": "r²SCAN-L", "program": "VASP 6.6.1", "in_general": "The crystal is relaxed with density functional theory in VASP, a plane-wave PAW code, using r²SCAN-L, a meta-GGA functional that takes the density's Laplacian in place of the orbitals' kinetic energy, with spin. DFT starts from a learned potential's guess (PET-MAD or PET-OMat) where that lies near the starting structure, and from the starting structure too where the guess goes far. A few collinear magnetic orders are tried wherever a moment survives, and the relaxation keeps the starting symmetry unless such an order lowers it. All this is at 0 K, for perfectly ordered crystals, without zero-point energy, spin–orbit coupling, a Hubbard U or long-range dispersion forces. VASP gives the energies, forces and stresses, and our own optimiser moves the atoms and the cell, with the stress corrected for the finite cutoff. With moments it converges badly in VASP at these settings. In our tests on 16 small magnets a tenth of its runs failed, and only four crystals had a result after four or more hours on 16 CPUs. Four elements that it doesn't take here converged in it to energies that seem too low by over 0.1 eV per atom, and a compound could do the same.", "caveats": ["In our tests this functional took one or more elements, which it isn't run on, to energies that seem too low by over 0.1 eV per atom. A compound could do the same."]}, "values": {"volume_Å3_per_atom": 7.89, "density_g_per_cm3": 2.44, "formation_energy_eV_per_atom": -0.082, "band_gap_eV": 0.0, "magnetic_order": "none"}, "structure": {"cell": {"a": 5.836, "b": 10.257, "c": 8.437}, "sites": [["Na", "4e", 0, 0.25, 0.1629], ["B", "4e", 0, 0.25, 0.756], ["B", "8h", 0, 0.1031, 0.651], ["B", "8h", 0, 0.1456, 0.8976], ["B", "8h", 0, 0.1649, 0.4517], ["B", "16j", 0.1607, 0.0468, 0.3342], ["B", "16j", 0.2475, 0.0817, 0.5353]], "relaxed_in": "r²SCAN-L", "starting_structure": "a calculated one from the Materials Project", "before_relaxation": {"space_group": "Imma", "cell": {"a": 5.837, "b": 10.263, "c": 8.427}, "sites": [["Na", "4e", 0, 0.25, 0.1617], ["B", "4e", 0, 0.25, 0.7557], ["B", "8h", 0, 0.1026, 0.6514], ["B", "8h", 0, 0.1452, 0.8965], ["B", "8h", 0, 0.1648, 0.4522], ["B", "16j", 0.1605, 0.0471, 0.3343], ["B", "16j", 0.2473, 0.0815, 0.5357]]}}, "notes_on_the_results": {"notes": ["Relaxed NaB₁₅: space group Imma, 32 atoms in the primitive cell, 7.89 Å³ per atom, 2.44 g/cm³", "Neighbours: Na has 16 B at 2.48 to 2.87 Å [4 more B at 3.20 Å]. B1 has 4 B (2 at 1.60 and 2 at 1.75 Å). B2 has 7 B (6 at 1.75 to 1.81 and 1 at 2.13 Å). B3 has 5 B (3 at 1.60 to 1.71 and 2 at 2.13 to 2.14 Å) and 1 Na at 2.48 Å. B4 has 6 B (1 at 1.75, 1 at 1.80 and 4 at 1.82 Å) and 1 Na at 2.59 Å. B5 has 6 B at 1.76 to 1.88 Å and 2 Na at 2.70 and 2.87 Å. B6 has 6 B at 1.71 to 1.82 Å and 1 Na at 2.82 Å. The shortest Na–Na distance is 3.27 Å.", "Formation energy: −0.082 eV per atom, from bcc Na (space group Im-3m) and α-rhombohedral B (space group R-3m).", "Magnetism: no moments survive from a start with parallel spins.", "Band gap (r²SCAN-L): none, as the valence and conduction bands overlap, by at least 0.06 eV. The density of states at the Fermi level, averaged over about 0.1 eV, is under 0.02 per eV per atom."]}, "run_times": {"this_calculation": ["The learned potential PET-MAD, first guess at the structure, which DFT may not use (32 atoms): 14 s on 4 vCPUs (Intel Xeon).", "VASP, r²SCAN-L single point (32 atoms, 24 k-points, spin-polarised, light settings): 5.5 min on 4 vCPUs (AMD EPYC).", "VASP, r²SCAN-L single point (32 atoms, 75 k-points): 2.6 min on 16 vCPUs (AMD EPYC).", "The learned potential PET-OMat, finite-difference Hessian to precondition DFT's relaxation (32 atoms): 15 s on 4 vCPUs (Intel Xeon).", "VASP, r²SCAN-L relaxation (32 atoms, 75 k-points, 4 steps): 6.2 min on 16 vCPUs (AMD EPYC).", "VASP, r²SCAN-L single point with band energies (32 atoms, 75 k-points, bands at 409 k-points): 17 min on 16 vCPUs (AMD EPYC).", "Together these used 7.4 vCPU-hours."]}}